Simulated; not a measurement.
{"formula": "SrNbO2N", "space_group": "P4_2/mcm", "property": "effective masses", "method": {"name": "r²SCAN without spin–orbit coupling or phonons, as the bare bands' conductivity masses, averaged over each edge's carriers at 300 K", "program": "The DFT code and BoltzTraP2 26.3.1"}, "notes": ["A carrier's mass is the harmonic mean over directions.", "The distance to the next band is the least at one k-point, among the states within 0.1 eV of the edge."], "caution": "Some of these results are doubtful; see the notes after them.", "structure": {"cell": {"a": 5.707, "c": 8.077}, "sites": [["Sr", "2b", 0, 0, 0.25], ["Sr", "2d", 0.5, 0.5, 0.25], ["Nb", "4f", 0, 0.5, 0], ["O", "4e", 0, 0.5, 0.25], ["O", "4i", 0.2211, 0.2211, 0], ["N", "4j", 0.2755, 0.2755, 0.5]], "relaxed_in": "r²SCAN", "starting_structure": "a calculated one from the Open Quantum Materials Database"}, "values": {"electron_mass_mₑ": 0.4, "electron_masses_by_direction_mₑ": {"in the ab plane": 0.46, "along c": 0.32}, "electron_density_of_states_mass_mₑ": 1.3, "effective_density_of_conduction_states_at_300_K_per_cm3": 3.6e+19, "conduction_bottom_at": "Γ", "distance_to_the_next_conduction_band_eV": 0.0, "hole_mass_mₑ": 0.43, "hole_masses_by_direction_mₑ": {"in the ab plane": 0.29, "along c": 4.8}, "hole_density_of_states_mass_mₑ": 1.3, "effective_density_of_valence_states_at_300_K_per_cm3": 3.7e+19, "valence_top_at": "Γ", "distance_to_the_next_valence_band_eV": 0.0}, "ground_state": {"method": "r²SCAN", "program": "dft", "energy_above_hull_meV_per_atom": 71, "magnetic_order": "none"}, "notes_on_the_results": {"notes": ["Two bands meet at the conduction bottom, to within 5 meV.", "Two bands meet at the valence top, to within 5 meV.", "The gap of these bands, 0.57 eV, is well under HSE06's with spin–orbit coupling, 1.31, so a light band's mass is probably too light.", "The remaining notes are on the crystal's structure and ground state.", "The crystal lies 71 meV per atom above another structure of this formula, one from OQMD in space group Ima2.", "At its size, the gap in r²SCAN is typically 20 to 40% too narrow, by our tests, and can be under half the real one."], "on_the_method": {"known_error": "These bands' gap is far from HSE06's, which our tests don't cover, and a light band's mass can then be off by a factor of two or more."}}, "run_times": {"this_property": ["r²SCAN single point with band energies, 2 runs (20 atoms, 96 k-points): 14 s (bands at 1 k-point) and 25 s (bands at 30 k-points) on 4 vCPUs (Intel Xeon).", "r²SCAN single point with band energies, 5 runs (20 atoms, 96 k-points): from 15 s (bands at 134 k-points) to 36 s (bands at 247 k-points) on 16 vCPUs (Intel Xeon), summing to 2.0 min.", "BoltzTraP2, band interpolation and Boltzmann transport (20 atoms, 6 bands, 628 irreducible k-points): 17 s on 4 vCPUs (AMD EPYC).", "Together these used 37 vCPU-minutes."]}}